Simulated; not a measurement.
{"material": "amorphous Si₅₁Sr₃₀Al₁₉ oxynitride with 19% N", "nominal_atomic_percent": {"Al": 7.71, "N": 11.29, "O": 48.15, "Si": 20.68, "Sr": 12.17}, "how_its_cells_were_made": "The learned potential PET-MAD-S 1.6 cooled 6 melts of about 100 atoms (starting temperature 3800 to 4300 K) at 84 to 94 K/ps, with its pressure corrected to DFT's, to 45% of their starting temperature, and then to 300 K in a few ps. VASP, in r²SCAN+rVV10 without spin, then relaxed each glass's atoms and volume at 0 K. Springs kept the hot anions from pairing. So fast a quench leaves more disorder than a real glass has, and the composition may really crystallise or unmix.", "cell": "Number 3 of 6. One cell's values scatter about the glass's.", "atoms_in_the_cell": {"Al": 8, "N": 10, "O": 49, "Si": 20, "Sr": 12}, "structure": {"method": "A learned potential's quench, last relaxed in r²SCAN+rVV10 by our DFT code.", "cubic_cell_side_angstrom": 11.141, "positions_angstrom": {"Al": [[5.75, 10.64, 4.13], [2.48, 0.33, 3.14], [4.51, 1.53, 1.18], [1.11, 4.72, 4.45], [2.96, 8.63, 7.63], [8.17, 1.46, 0.07], [2.62, 6.38, 3.17], [9.97, 2.34, 3.98]], "N": [[0.48, 3.01, 4.57], [2.56, 9.7, 6.09], [8.54, 5.53, 4.75], [6.63, 1.11, 4.29], [3.32, 7.89, 3.91], [7.69, 7.79, 1.43], [2.62, 9.9, 0.34], [8.07, 3.26, 3.16], [1.62, 7.19, 10.79], [0.91, 10.77, 2.43]], "O": [[4.98, 11.12, 8.84], [7.32, 0.79, 6.91], [4.15, 4.6, 6.91], [7.88, 8.13, 4.26], [3.94, 10.47, 3.55], [2.9, 4.94, 4.25], [9.06, 8.93, 8.54], [2.33, 2.72, 6.54], [2.93, 4.85, 10.73], [3.46, 6.33, 1.63], [6.84, 6.96, 6.45], [3.28, 3.13, 8.82], [0.61, 0.6, 6.14], [7.88, 0.9, 1.7], [9.33, 5.22, 1.32], [5.16, 9.5, 5.38], [5.12, 0.06, 0.48], [0.52, 5.85, 5.65], [3.14, 1.6, 2.21], [11.04, 6.98, 8.02], [0.15, 9.6, 4.59], [11.11, 9.5, 7.13], [4.63, 8.2, 8.17], [0.47, 1.54, 8.75], [2.43, 7.1, 7.04], [5.71, 2.37, 2.12], [6.87, 3.36, 5.68], [3.79, 2.42, 11.06], [10.34, 2.84, 2.19], [2.53, 1.16, 4.65], [9.08, 2.13, 5.57], [9.89, 0.6, 3.77], [7.27, 0.33, 10.18], [5.47, 4.27, 10.01], [0.19, 9.6, 10.99], [1.53, 4.87, 7.9], [9.37, 7.72, 6.19], [0.07, 3.37, 10.69], [6.04, 9.18, 10.19], [9.47, 9.43, 2.62], [6.57, 9.81, 2.87], [5.93, 4.94, 3.88], [4.38, 7.2, 10.66], [1.05, 1.04, 0.11], [9.68, 1.09, 10.41], [2.04, 9.26, 8.95], [0.97, 5.67, 2.9], [8.17, 3.19, 0.36], [6.64, 6.76, 9.4]], "Si": [[1.17, 10.65, 0.77], [7.38, 4.41, 4.35], [1.09, 6.23, 7.09], [5.43, 7.78, 9.54], [7.82, 8.77, 2.74], [7.5, 1.77, 5.66], [7.1, 1.82, 2.77], [10.62, 10.43, 3.31], [1.38, 1.92, 5.48], [0.91, 10.11, 5.93], [10.09, 8.27, 7.51], [9.06, 3.67, 1.67], [8.09, 6.99, 5.44], [1.69, 8.84, 10.5], [11.13, 1.83, 10.24], [5.77, 10.85, 10.18], [3.02, 6.42, 0.07], [4.0, 3.72, 10.16], [2.83, 3.93, 7.49], [3.59, 9.27, 4.76]], "Sr": [[4.42, 3.03, 4.43], [10.0, 6.8, 3.02], [6.78, 5.63, 0.68], [6.45, 4.86, 7.88], [10.95, 5.6, 10.23], [2.73, 0.65, 9.21], [1.49, 3.28, 1.53], [9.73, 0.6, 7.65], [6.63, 9.59, 7.36], [8.76, 9.4, 10.94], [4.67, 6.46, 5.45], [4.62, 8.83, 1.57]]}}, "density": {"method": "The volume that VASP's r²SCAN+rVV10 gave after the learned potential's quench.", "known_error": "It was 4% from the measured density (root mean square) in 45 oxide glasses and dense films.", "g_per_cm3": 3.31}, "thermal_conductivity": {"method": "Calculated by the harmonic theory of Allen and Feldman, in r²SCAN+rVV10 without spin, by our plane-wave PAW DFT code. That relaxed the cell's atoms again at its volume, to 0.003 eV/Å, and found its force constants by perturbation theory, at 500 eV and Γ. They were interpolated to 4×4×4 wavevectors, with the long-ranged forces of the Born charges. A mode's diffusivity sums its couplings to the others by the heat flux, and we gave that sum's delta function a Gaussian's standard deviation of 1.4 meV, which is four spacings of the lower half of the modes. The modes have Bose–Einstein statistics, and the structure is frozen at every temperature. Anharmonicity, the long free paths of sound waves, any electrons' heat and a film's interfaces are left out.", "known_error": "It usually reads low, and it failed its check on films. For about 55 bulk oxide glasses at room temperature, it gave a median 0.8 of the measured value, and 0.65 to 1.1 for eight in ten. About a quarter of those were measured as diffusivities, which we multiplied by our own heat capacities. For 19 oxide and nitride films the median was 0.8 too, but that range was 0.5 to 1.6, and it predicted the changes between one laboratory's films no better than assuming none. In–Zn and In–Ga–Zn oxides read 0.45 to 0.75, and no oxide of Hf or Zr could be checked. Other temperatures are nearly unchecked, and the cold values can be much lower still, as Si₃N₄'s was at 100 K.", "at_300_k_w_per_m_k": 0.781, "along_x_y_and_z_at_300_k_w_per_m_k": [0.741, 0.9, 0.703], "by_temperature_w_per_m_k": {"100 K": 0.404, "150 K": 0.552, "200 K": 0.654, "250 K": 0.727, "300 K": 0.781, "400 K": 0.854, "500 K": 0.898, "600 K": 0.926}}, "dielectric_response": {"method": "Perturbation theory in r²SCAN+rVV10 by our DFT code, on a shifted 2×2×2 mesh, with the ions' part from the harmonic modes at Γ. One soft mode can dominate that part in a cell.", "known_error": "These weren't themselves checked against measurements. In 356 oxide cells both constants were a median 2% above those of a method in VASP, whose static constant erred by about 25% against measured oxides. That one was 1.6 to 1.8 times too high for five of nine films with much La or Zr, and only 0.4 to 0.6 of the four highest measured constants, those of Nb₂O₅, SrTa₂O₆, LaLuO₃ and a bismuth borate.", "electronic_dielectric_constant": 2.83, "static_dielectric_constant": 8.76, "mean_born_charges_e": {"Al": 2.63, "N": -2.12, "O": -1.83, "Si": 3.03, "Sr": 2.44}}, "run_times": ["r²SCAN+rVV10 relaxation, perturbation theory with a field and Allen–Feldman sums in our DFT code (99 atoms): 456 s on 16 vCPUs (AMD EPYC)."]}